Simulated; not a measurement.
{"formula": "BaMn2O(PO4)2", "space_group": "C2", "property": "magnetic ground state among collinear orders", "method": {"name": "r²SCAN+U (U = 1.7 eV on Mn)", "program": "dft", "known_error": "On oxides and halides with a U in our tests, it told rightly whether a magnet has a net moment or is an antiferromagnet in 158 of 184, missed measured ordered moments by 0.3 μB on average, and gave an order to 10 of 11 that really have none."}, "notes": ["The moments are spins alone, and a site's is that within a sphere whose radius is about 0.4 of its atom's shortest bond.", "A label such as O1 counts that element's sites, in the structure's order.", "In our tests on oxides, the gap in r²SCAN with a U missed measured ones by 0.5 eV on average, and was about as often too wide as too narrow."], "caution": "Some of these results are doubtful; see the notes after them.", "structure": {"cell": {"a": 8.943, "b": 4.941, "c": 8.475, "beta": 94.86}, "sites": [["Ba", "2a", 0, 0, 0], ["Mn", "4c", 0.1455, 0.4988, 0.6188], ["P", "4c", 0.166, 0.482, 0.2549], ["O", "2b", 0, 0.6784, 0.5], ["O", "4c", 0.006, 0.4436, 0.7854], ["O", "4c", 0.2125, 0.3467, 0.4187], ["O", "4c", 0.2011, 0.7869, 0.2566], ["O", "4c", 0.2524, 0.8303, 0.8668]], "relaxed_in": "r²SCAN+U (U = 1.7 eV on Mn)", "starting_structure": "a calculated one from the Materials Project"}, "values": {"magnetic_order": "ferromagnetic", "kind_of_order_is_decided_in_this_method": false, "net_moment_μB_per_formula_unit": 8.0, "magnetisation_T": 0.5, "site_moments_μB": {"Mn": 3.26, "O1": -0.09}, "list_of_orders": [{"order": "parallel spins", "energy_meV_per_magnetic_atom": 0}, {"order": "spins opposed in none of the Mn–Mn pairs at 3.15 Å, none at 3.78 Å, none at 6.81 Å and all at 7.02 Å", "energy_meV_per_magnetic_atom": 0.0}, {"order": "spins opposed in none of the Mn–Mn pairs at 3.15 Å, half at 3.78 Å, all at 6.81 Å and half at 7.02 Å", "energy_meV_per_magnetic_atom": 0.7}, {"order": "spins opposed in none of the Mn–Mn pairs at 3.15 Å, half at 3.78 Å, none at 6.81 Å and half at 7.02 Å", "energy_meV_per_magnetic_atom": 0.7}, {"order": "spins opposed in all of the Mn–Mn pairs at 3.15 Å, none at 3.78 Å, all at 6.81 Å and all at 7.02 Å", "energy_meV_per_magnetic_atom": 26}]}, "ground_state": {"method": "r²SCAN+U", "program": "dft", "energy_above_hull_meV_per_atom": 30}, "notes_on_the_results": {"notes": ["By their coarse meshes of k-points, the list's energies can be several meV off.", "The magnetic order is undecided, since the lowest states are too close to rank with confidence. One of them has opposed spins and no net moment, and the values are for another.", "This is the lowest state found from 11 collinear starts. The list's distances and energies, per Mn, are from rougher runs with fewer k-points, on the structure relaxed from parallel spins. With the full k-points, and relaxed only where that promised a gain, the best other state lies within 0.1 meV per Mn of it. In the rougher runs, an opposed order at +1.9 meV per Mn has a gap in r²SCAN+U that is 0.13 eV wider than parallel spins'. The list leaves out further states, from +1.9 up.", "The electrons with a U may settle in several states, and this is the lowest that a search found in this cell."]}}